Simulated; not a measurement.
{"formula": "Mn2Ga2Ge", "space_group": "C2/m", "property": "plasma frequency and Fermi velocity", "method": {"name": "r²SCAN", "program": "The DFT code and BoltzTraP2 26.3.1", "known_error": "In our tests on 28 metals, its plasma frequencies missed the measured ones by 13% in the median and were mostly too high, most of all in the magnets Fe and FeSn, at 1.7 and 2.6 times the measured."}, "notes": ["BoltzTraP2 interpolated the bands from 1009 irreducible k-points. The sums over the Fermi surface are at 300 K, without spin–orbit coupling. The plasma frequency is Drude's, unscreened. All electrons are taken to have one mean free path λ, which isn't calculated. Correlations that make electrons heavier are left out.", "These are the figures of the magnetic order that is given, and can change much with that order.", "The remaining notes are on the crystal's structure and ground state.", "r²SCAN can give a metal moments that are too large, or that the real one lacks, and can choose the wrong order.", "r²SCAN's large moments on Mn made several metals' volumes over 5% too large in our tests."], "caution": "The crystal's structure or ground state is in some doubt; see the notes after the results.", "structure": {"cell": {"a": 7.674, "b": 4.015, "c": 5.104, "beta": 93.61}, "sites": [["Mn", "4i", 0.3342, 0, 0.1249], ["Ga", "4i", 0.3397, 0, 0.624], ["Ge", "2a", 0, 0, 0]], "relaxed_in": "r²SCAN", "starting_structure": "a calculated one from the Alexandria database"}, "values": {"plasma_frequency_eV": 3.18, "rms_fermi_velocity_1e5_m_per_s": 4.23, "resistivity_times_mean_free_path_1e-16_ohm_m2": 21.6, "lowest_plasma_frequency_eV": 2.51, "highest_plasma_frequency_eV": 3.84, "resistivity_times_mean_free_path_along_best_axis_1e-16_ohm_m2": 14.5, "resistivity_times_mean_free_path_along_worst_axis_1e-16_ohm_m2": 34.9}, "ground_state": {"method": "r²SCAN", "program": "dft", "energy_above_hull_meV_per_atom": 97, "magnetic_order": "antiferromagnetic"}, "notes_on_the_results": {"notes": ["The plasma frequency is 3.84 eV along b, 3.06 at 10° from [101] and 2.51 at 21° from c, with a root mean square of 3.18. On their own k-mesh, these sums have 0.34 states per eV and atom at the Fermi level.", "The resistivity times λ is 14.5 × 10⁻¹⁶ Ω m² along b, 24.2 at 15° from the normal to the bc plane and 34.9 at 15° from c, with a harmonic mean of 21.6.", "The remaining notes are on the crystal's structure and ground state.", "The crystal's relaxation began in space group P-3m1 with 5 atoms in the primitive cell, and didn't keep that symmetry.", "Against the structure on which the magnetic orders were first compared, the lowest one's relaxation strains the crystal by up to 7.8% and shifts atoms by up to 0.06 Å."]}, "run_times": {"this_property": ["r²SCAN single point with band energies, 6 runs (10 atoms, 576 k-points, spin-polarised): from 20 s (bands at 137 k-points) to 54 s (bands at 320 k-points) on 16 vCPUs, summing to 3.2 min.", "BoltzTraP2, band interpolation and Boltzmann transport, 3 runs (10 atoms, 12 bands): from 4 s (137 irreducible k-points) to 8 s (1,009 irreducible k-points) on 4 vCPUs (AMD EPYC), summing to 17 s.", "Together these used 53 vCPU-minutes."]}}